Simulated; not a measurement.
{"formula": "Nb2B3", "space_group": "Cmcm", "property": "Seebeck coefficient against doping and temperature", "of": {"carriers": "holes"}, "method": {"name": "Boltzmann equation at a constant relaxation time, on HSE06's bands with spin–orbit coupling, as our own script fitted them to its levels and r²SCAN's", "program": "The DFT code and BoltzTraP2 26.3.1", "known_error": "In our tests on five undoped semimetals at 300 K, it had the wrong sign in two, and missed the measured coefficients by 8 to 79 μV/K, while it gave another, Fe₂VAl, a false gap of about 1 eV. In later tests with the DFT code on ScAs and WSi₂, whose bands overlap by over 1 eV, it had the right signs, and missed their small coefficients by up to 7 μV/K. Our only test on a doped crystal whose bands overlap by over 0.1 eV in r²SCAN was Cu₃SbSe₄, which is really a semiconductor, and there it missed measured coefficients by up to 370 μV/K."}, "notes": ["Each mass is that of one parabolic band with as many holes and the same conductivity or Seebeck coefficient. Those are of the holes alone, and count the undoped crystal's own among them.", "The values without an axis are for grains of all orientations side by side.", "While one sign of carrier conducts, the coefficient depends on how the relaxation time changes with energy, and not on its length. The second set of values has scattering in proportion to the density of states, which in doped crystals missed measurements by more, nearly always falling short, and sometimes had the wrong sign. Among undoped semimetals it had the measured sign in CoSi, NbP, NbAs, TaAs and ScAs, but on r²SCAN's bands not in Fe₂VAl.", "Doping only moves the Fermi level in the static crystal's bands, which is crude at 10²¹ per cm³. Phonon drag and polarons are left out, and whether the crystal can be so doped or so heated isn't calculated."], "caution": "Some of these results are doubtful; see the notes after them.", "values": {"seebeck_coefficient_microvolt_per_K": null}, "structure": {"cell": {"a": 3.308, "b": 19.487, "c": 3.128}, "sites": [["Nb", "4c", 0, 0.0689, 0.25], ["Nb", "4c", 0, 0.7975, 0.25], ["B", "4c", 0, 0.3844, 0.25], ["B", "4c", 0, 0.477, 0.25], ["B", "4c", 0, 0.6652, 0.25]], "relaxed_in": "r²SCAN", "starting_structure": "a calculated one from the Materials Project"}, "ground_state": {"method": "r²SCAN", "program": "dft", "energy_above_hull_meV_per_atom": 0, "magnetic_order": "none"}, "notes_on_the_results": {"notes": ["The interpolation misses further points by about 38 meV, which is more than our check allows. So the figures are only a guide, and aren't counted as this crystal's values.", "The bands are r²SCAN's, corrected by a fit to HSE06's own levels at 77 k-points. Near the edges the fit misses a point that is left out of it by about 7 meV, on average.", "The bands have an overlap of 4.11 eV, against an overlap of 3.57 eV in r²SCAN with spin–orbit coupling. A narrow gap or an overlap can change much with the method, and these results with it.", "Within 0.3 eV of their top, the valence bands have maxima at the zone-boundary point k = (0.5, 0.5, 0.5) (one valley). Here k is in the reciprocal axes of the conventional cell. Valleys with a barrier of under 15 meV between them count as one.", "BoltzTraP2 interpolated the bands from 770 k-points that symmetry leaves distinct, and misses further points in and around the overlap by about 38 meV.", "If the real crystal has a gap, even HSE06 may leave it too narrow or closed, since the structure was relaxed without one, which can move the bonds that set it.", "The undoped crystal's own electrons and holes change the coefficient by 10 μV/K or more up to 10²⁰ per cm³ at 300 K, up to 10²¹ at 600 K and up to 10²¹ at 900 K, and the second set's often at heavier doping and lower temperature too. Those values, of which some even have their sign reversed, hang on the overlap, and on giving electrons and holes the same relaxation time.", "The undoped values hang on the overlap, and the coefficient above all on the assumption that electrons and holes have the same relaxation time. At 900 K the two sets disagree even in its sign, so the bands alone don't settle it.", "The highest power factor is sought among the dopings of 10¹⁷ to 10²¹ per cm³ that give the coefficient the carriers' own sign, and leave the Fermi level within 0.5 eV of the overlap. At 600 K it is still rising at one of those limits. At 900 K there is no such doping. At 300 and 600 K its coefficient is under 100 μV/K in size, so the carriers' own conduction of heat would leave a poor thermoelectric."]}, "run_times": {"this_property": ["r²SCAN+SOC single point with band energies, 11 runs (10 atoms, 640 k-points): from 13 s (bands at 45 k-points) to 28 s (bands at 135 k-points) on 16 vCPUs (AMD EPYC), summing to 3.3 min.", "Gaussian-process model of a hybrid's correction to the bands, 4 runs: 1 s each on 4 vCPUs (Intel Xeon), summing to 4 s.", "HSE06+SOC single point with band energies, 3 runs (10 atoms, 60 k-points, light settings): from 5.6 min (bands at 18 k-points) to 6.5 min (bands at 23 k-points) on 16 vCPUs (AMD EPYC), summing to 18 min.", "BoltzTraP2, band interpolation and Boltzmann transport (10 atoms, 17 bands, 770 irreducible k-points): 43 s on 4 vCPUs (Intel Xeon).", "BoltzTraP2, band interpolation and search for valleys (10 atoms, 17 bands, 770 irreducible k-points): 28 s on 4 vCPUs (Intel Xeon).", "Together these used 5.8 vCPU-hours."]}}